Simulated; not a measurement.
{"film": "amorphous SnO₂", "defect": "one added H", "series": "Added H atoms in amorphous SnO₂, from site to site", "method": "Plane-wave PAW DFT in our DFT code, at the one k-point (¼, ¼, ¼) and at the film's own fixed lattice. r²SCAN found the structures, with the middle of a smooth cutoff at 330 eV in the searches and then at 540 eV. HSE06, DD-PBE0 and HISS are single points at those structures, at 510 eV. DD-PBE0 has 1/ε∞ = 0.259 of exact exchange, by the film's calculated ε∞, and HISS is a double range-separated hybrid. An even number of electrons was relaxed without spin, and then tested for a lower magnetic state in r²SCAN, but in the hybrids only at saddles with a narrow gap. \"HSE06, relaxed\" is no single point, but has each structure converged again in HSE06. At each charge DFT relaxed starting structures about the site, and for a full shell that stayed there a learned potential proposed more. The lowest form at the site was taken, which needn't be the lowest in the cell. Where hops were searched, it then settled, step by step, into any lower minimum that it reaches with its electrons kept, either over less than 0.2 eV or, if that minimum is no hop away, by a way no higher than its lowest hop. Values are for the settled form unless they say otherwise. H was searched throughout one sphere, of radius 3.5 Å about an O, so its forms lie at different places. At +1 it's a hydroxyl. At −1 it was searched as H⁻ on metal, and separately as a hydroxyl beside two electrons that metals trap within 4.2 Å of the H, and a level takes the lower of those in each method unless it says otherwise. That second search mostly began by drawing two metals together as the O between them made way, or by making room for a lone pair on any Sn, Sb or Ge. It had no learned potential, hops or settling, so how fast its form arises is unknown, and charge 0 wasn't started from it. A formation energy has the Fermi level at the conduction edge, counts O from ½O₂ and H from ½H₂ at rest, and has Kumagai and Oba's correction for a charge's images. A level (q/q′) is the Fermi level at which those charges tie. Levels are counted from the same method's conduction edge in the perfect cell, with its atoms at rest, so a negative one is in the gap and a positive one in the band. That edge is at Γ, from a 2×2×2 mesh. Electrons that spread over more than a quarter of the atoms are the band's, and give no value. Atoms' shares and charges, lengths and harmonic wavenumbers are r²SCAN's. A free energy adds the ideal gas and three modes for each atom that comes or goes, and no other change in the film's vibrations or edges. To see whether the glass itself had relaxed, each full shell's form was undone, with any missing O put back in the best of up to 25 holes. A form one hop away wasn't, and may include such a gain. It's the end of one of the lowest few hops, and others may end lower. A metal counts as bonded to O and to H within 2.6 and 2.35 Å for Sn. A bond to O is broken or made if it passes that by 0.15 Å on both sides. Coordinates are in Å from the O, the vacant site, the H or the middle of two H.", "film's_making": "The film is modelled by 6 cubic and periodic cells of 156 atoms, with no surface and no hydrogen of their own. They're fully oxidised (Sn at +4), so no cation dopes them, and they have no carriers. A learned potential cooled each from a melt, at 30 K/ps from 1,900 to 700 K, at no pressure. r²SCAN relaxed the cells to zero pressure, though a cube keeps a shear stress, mostly of 1 to 2 GPa, and aged them: it put a vacancy (neutral, and +2) or a proton at each O, or a hydride beside each metal atom, relaxed, undid that and relaxed again, and kept forms that were over 0.04 eV lower with no O–O or metal–metal bond. A wider search can still find lower ones. A sputtered or ALD film isn't made so, and its structure may differ.", "known_errors": "A random sample of defects was repeated, across some tens of amorphous oxides of In or Sn with various other cations. At the same structures, 34 r²SCAN levels differed in VASP by 0.03 eV, and 70 formation energies by 0.05 (root mean squares; 2 and 4% of the gap). From each method's conduction edge, 136 levels lay on average 0.53 eV higher in r²SCAN than in the RPA with G₀W₀'s edge, and 0.38 higher in HSE06 (20 and 14% of G₀W₀'s gap). DD-PBE0's and HISS's differed from the RPA's by 2 and 4% of it (root mean squares), though their gaps are 19 and 23% wider. None of those was a one-electron level, or that of a hydroxyl's own search. At 16 sites in ten oxides with other cations than In, Ga and Zn, about 50% more starts were added to r²SCAN's search for a hydroxyl at −1. Fourteen kept their energy within 0.05 eV. One came out 0.09 eV higher, and one 0.74 lower, which lowers its level by about a third of r²SCAN's gap. The following tests are of the same methods in amorphous In–Ga–Zn oxides. At 34 sites r²SCAN's search was repeated with twice the effort and another seed. Of their 60 forms, 49 kept their energy within 0.05 eV. Seven came out lower, by up to 0.4 eV (about 30% of r²SCAN's gap), and four higher, by up to 0.75. Forms in five compositions were relaxed again in cells eight times as large, in r²SCAN at the lower cutoff and with no new search. Some bare vacancies then gave their electrons to the band, and fell by 0.4 to 1.5 eV (30% of r²SCAN's gap or more), so the small cell can hold forms that a film wouldn't. They were all three neutral ones whose filled level lay within 0.3 eV of the conduction edge, three of 13 from there to 0.7, and seven of nine at +1 within 0.6, but none of 13 deeper forms. With electrons kept at the defect, 39 levels moved by 0.05 eV (root mean square; 4% of that gap), and 81 formation energies by 0.06, but 20 others, in which more than five atoms move over 0.5 Å, by 0.18 (15%). Those tests were made before the hydroxyl was searched at −1. With about twice the starts its energy stayed within 0.05 eV at 17 of 24 sites, fell at six, by up to 0.3 eV (about 25% of r²SCAN's gap), and rose at one, by 0.4. A site then also starts from the whole cell's other minima, which lowered about one in eight, by a median of 0.3 eV and up to 1.2. Others may be missed by as much. In cells eight times as large, 20 forms with two electrons trapped beside one H were relaxed again too. Five of the nine whose filled level lay over r²SCAN's conduction edge or within 0.3 eV of it gave them to the band, but none of 11 deeper ones. With their electrons kept, their levels moved by 0.05 eV (root mean square; 3% of r²SCAN's gap). With the hydroxyl, 13 r²SCAN levels differed in VASP by 0.02 eV (2% of the gap), and 11 lay on average 0.57 eV over the RPA's, HSE06's 0.36 over, DD-PBE0's 0.04 under and HISS's 0.06 over (19, 12, 1 and 2% of G₀W₀'s gap). The correction for images puts its whole charge at the H, which by a model of two point charges lowers its level by about 0.02 eV.", "lab_check": "Nothing that this method gives for defects in this film has been checked against measurements. Against six measured amorphous oxides with Sn or Mg, HSE06's gaps were on average 31% too narrow, and HISS's and DD-PBE0's 12 and 15% off (root mean squares). What follows is of the same method in oxides of In, Ga and Zn alone. We found no measured thermodynamic level or formation energy of this defect in an amorphous film, so those and their trends with composition are unchecked. r²SCAN and HSE06 make H a shallow donor in crystalline ZnO, In₂O₃ and β-Ga₂O₃, as H or muonium is observed to be, while DD-PBE0 and HISS put its (+1/−1) level 0.3 eV under β-Ga₂O₃'s conduction edge. In dense amorphous InGaZnO₄ each method makes the lowest H⁺ stabler than the lowest H⁻ up to the conduction edge, in all eight cells, and in HSE06 no neutral atom was stable at any of 58 sites, as measured carriers and muons imply. A hydroxyl beside two trapped electrons, which was searched after that check, is stabler than the cell's lowest H⁺ at the edge in one of them in DD-PBE0 and HISS, and in none in r²SCAN or HSE06. With no bar set, H⁻'s filled level there (at the 50 or so sites where it stood out from the valence band) was on average 27% shallower in HSE06 than a measured state that grows with H but may be OH's, and 3 to 6% deeper in HISS and DD-PBE0. Five of hydrogen's harmonic wavenumbers in crystalline ZnO and In₂O₃ were 5.3% from measured ones in r²SCAN (root mean square, with the stretches' anharmonicity taken out), which just misses our bar of 5%. HSE06's gap of amorphous InGaZnO₄ is 21% under measured ones, and DD-PBE0's and HISS's are 8 to 9% over.", "cell": {"atoms": "Sn52 O104", "side_Å": 12.71, "film's_density_g/cm³": 6.41}, "site": "cell 3, site 57, an O that was chosen at random, apart from its cell's others", "cell's_gap_eV": {"r²SCAN": 1.1, "HSE06": 2.09, "DD-PBE0": 2.88, "HISS": 3.09, "HSE06, relaxed": 2.17}, "calculated_static_permittivity_in_the_correction": 13.4, "charges": [{"charge": "+1", "starting_structures": "59, of which 12 went to another place or bonding", "hydrogen_is": "a hydroxyl", "hydrogen": [{"nearest_O_Å": 0.997, "next_O_Å": 1.66, "between_those_O_Å": 2.61, "nearest_O's_metals": "Sn at 2.08 Å (6 O), Sn at 2.18 Å (6 O)", "Bader_charge_e": 0.64}], "from_the_chosen_site_Å": 2.64, "film's_change": {"furthest_move": "O by 0.33 Å"}, "atoms_within_3.5_Å_xyz": "H 0.00 0.00 0.00; O 0.37 -0.32 -0.87; O -1.03 0.81 1.03; Sn -1.07 -0.52 -2.34; O 2.52 0.73 0.18; Sn 1.57 1.31 -1.68; O 0.42 -2.63 0.56; O -0.15 2.19 -1.67; O -2.46 -1.19 -0.94; Sn -2.82 0.01 0.75; Sn -0.76 2.58 1.92; Sn 1.32 -2.77 -1.26; O -2.12 -1.78 1.86; O 0.55 0.21 -3.31; O -0.23 -2.39 -2.40", "H's_wavenumbers_cm⁻¹": [3098, 1170, 908], "formation_energy_eV": {"r²SCAN": -1.9, "HSE06": -1.82, "DD-PBE0": -1.49, "HISS": -1.54, "HSE06, relaxed": -1.78}, "of_which_the_images'_correction_in_r²SCAN_eV": 0.11, "to_add_for_a_free_energy_eV": {"for its H, against 0.05 bar of H₂": {"100 °C": 0.44, "250 °C": 0.56}}}, {"charge": "0", "searched_without": "any start from the hydroxyl beside trapped electrons, which with one electron may be a form too, and the lowest", "starting_structures": "2, of which 2 gave electrons to the conduction band", "no_form": "r²SCAN found none here, and the hybrids weren't tried."}, {"charge": "−1", "searched_as": "H⁻ on metal", "starting_structures": "45, of which 24 gave electrons to the conduction band and 1 went to another place or bonding", "hydrogen_is": "H on metal", "hydrogen": [{"nearest_O_Å": 2.108, "its_metals": "Sn at 1.70 Å (5 O)", "Bader_charge_e": -0.3}], "from_the_chosen_site_Å": 2.76, "film's_change": {"furthest_move": "O by 1.14 Å", "move_over_0.5_Å": "5 O", "bonds_broken": "2 Sn–O", "bonds_made": "2 Sn–O"}, "atoms_within_3.5_Å_xyz": "H 0.00 0.00 0.00; Sn -0.93 -1.10 0.92; O 0.67 1.51 -1.31; Sn 0.56 2.58 0.28; O 0.46 -2.64 0.47; O -2.17 0.19 1.83; O -2.05 -1.86 -0.73; O 0.54 1.82 2.18; O 0.27 -1.29 2.68; O -1.55 2.72 0.48; O -1.36 -0.09 -2.92; O 0.36 -2.31 -2.32", "H's_wavenumbers_cm⁻¹": [1924, 715, 566], "highest_filled_Kohn–Sham_level_with_over_8%_on_H,_where_near_or_over_the_valence_edge_eV": {"r²SCAN": -0.51, "HSE06": -1.32, "DD-PBE0": -2.08, "HISS": -2.13, "HSE06, relaxed": -1.3}, "formation_energy_eV": {"r²SCAN": 1.51, "HSE06": 1.39, "DD-PBE0": 1.04, "HISS": 1.0, "HSE06, relaxed": 1.35}, "of_which_the_images'_correction_in_r²SCAN_eV": 0.08, "to_add_for_a_free_energy_eV": {"for its H, against 0.05 bar of H₂": {"100 °C": 0.31}}}, {"charge": "−1", "searched_as": "a hydroxyl beside two trapped electrons", "starting_structures": "126, of which 73 gave electrons to the conduction band, 8 went to another place or bonding and 11 trapped their charge elsewhere in the film", "hydrogen_is": "a hydroxyl", "hydrogen": [{"nearest_O_Å": 1.028, "next_O_Å": 1.53, "between_those_O_Å": 2.55, "nearest_O's_metals": "Sn at 2.08 Å (6 O), Sn at 2.14 Å (6 O)", "Bader_charge_e": 0.63}], "trapped_electrons": {"of_the_highest_filled_level": "Sn with 4 O has 39% (and gains 1.02 e)"}, "from_the_chosen_site_Å": 2.92, "film's_change": {"furthest_move": "O by 2.35 Å", "move_over_0.5_Å": "8 O and 1 Sn", "bonds_broken": "4 Sn–O", "bonds_made": "4 Sn–O"}, "atoms_within_3.5_Å_xyz": "H 0.00 0.00 0.00; O 1.00 0.12 -0.19; O -1.52 -0.06 0.10; Sn 0.83 0.16 -2.33; Sn 1.66 1.42 1.29; O -0.41 1.66 1.97; O -0.33 -1.59 -2.17; O -0.61 1.49 -2.22; Sn -2.33 0.97 -1.43; Sn -2.28 0.65 1.83; Sn -0.03 -2.47 1.72; O 0.94 3.03 0.29", "H's_wavenumbers_cm⁻¹": [2521, 1419, 1008], "trapped_electrons'_Kohn–Sham_level_eV": {"r²SCAN": -0.17, "HSE06": -0.67, "DD-PBE0": -1.39, "HISS": -1.18, "HSE06, relaxed": -0.74}, "formation_energy_eV": {"r²SCAN": 0.32, "HSE06": 0.03, "DD-PBE0": -0.31, "HISS": -0.32, "HSE06, relaxed": -0.02}, "of_which_the_images'_correction_in_r²SCAN_eV": 0.05, "relaxed_at_+1,_in_r²SCAN_at_the_lower_cutoff": {"over_the_form_given_at_+1_eV": 0.67, "film's_furthest_atom_from_its_first_place_Å": 1.32}}], "level_(+1/−1)_from_the_conduction_edge_eV": {"r²SCAN": 1.11, "HSE06": 0.92, "DD-PBE0": 0.59, "HISS": 0.61, "HSE06, relaxed": 0.88}, "that_level_with_each_form_at_−1_eV": {"searched as H⁻ on metal": {"r²SCAN": 1.71, "HSE06": 1.6, "DD-PBE0": 1.26, "HISS": 1.27, "HSE06, relaxed": 1.57}, "searched as a hydroxyl beside two trapped electrons": {"r²SCAN": 1.11, "HSE06": 0.92, "DD-PBE0": 0.59, "HISS": 0.61, "HSE06, relaxed": 0.88}}, "stable_charge_at_the_conduction_edge,_before_any_hop": {"r²SCAN": "+1", "HSE06": "+1", "DD-PBE0": "+1", "HISS": "+1", "HSE06, relaxed": "+1"}, "those_methods_agree_on_it": true, "notes": ["In the first form at −1, the film doesn't go back once the defect is undone, but in r²SCAN stays 0.19 eV over where it began.", "In the second form at −1, in r²SCAN, the highest filled level lies over the conduction edge or within 0.3 eV of it, so in a larger cell the band may take its electrons.", "In the second form at −1, the film doesn't go back once the defect is undone, but in r²SCAN stays 0.49 eV over where it began."], "note_on_the_runs": "A run of rough relaxations has up to four, with the time of all and the steps of the longest.", "run_times": ["rough r²SCAN relaxations of a search, in our DFT code, 66 runs (156 to 157 atoms): 52 to 3,129 s each on 4 vCPUs (AMD EPYC, AMD EPYC 9755, Intel Xeon).", "relaxations with a learned potential, and not DFT, 2 runs (157 atoms): 7 s each on one shared H100.", "r²SCAN relaxation and single point, in our DFT code, 6 runs (156 to 157 atoms): 223 to 348 s each on 8 vCPUs (AMD EPYC, AMD EPYC 9755, Intel Xeon).", "single points in HSE06, DD-PBE0, HISS, with the search for lower states, in our DFT code, 4 runs (156 to 157 atoms): 34 to 37 s each on one H100.", "HSE06 relaxation and single point, in our DFT code, 4 runs (156 to 157 atoms): 19 to 31 s each on one H100.", "r²SCAN force constants by finite differences, in our DFT code, 3 runs (157 atoms): 229 to 464 s each on 8 vCPUs (AMD EPYC 9755).", "the molecule H₂ in each method, in our DFT code (2 atoms): 61 s on one H200.", "single points in r²SCAN, HSE06, DD-PBE0, HISS, with the search for lower states, in our DFT code (156 atoms): 111 s on one H100.", "single points in HSE06, with the search for lower states, in our DFT code (156 atoms): 38 s on one H100."]}